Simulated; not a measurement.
{"formula": "Y3SnC", "space_group": "Pm-3m", "property": "phonon spectrum", "method": {"name": "harmonic phonons by finite displacements in r²SCAN", "program": "The DFT code for the forces and phonopy 4.13 for the interpolation, with our own scripts for the force constants and sums", "known_error": "In our tests on crystals that r²SCAN makes metals without moments, the entropy at 298 K was typically 2% from the measured one and at worst 13% too low (13 crystals), the highest optical frequency at Γ, without any longitudinal shift, typically 4% and at worst 14% (14), and the zone's boundary wasn't tested."}, "notes": ["The force constants are from frozen waves at 6 distinct wavevectors, on a superlattice that is at least 16 Å across.", "The electrons are smeared by 0.15 eV, which weakens any anomaly that comes from the Fermi surface.", "The sums over the modes are given whether or not the crystal survives to each temperature, and leave out anharmonicity, thermal expansion and the electrons' part.", "The k-points can move a metal's low modes far: in our tests a denser mesh raised one by half in one metal, and made a large imaginary one real in another.", "An instability that the Fermi surface causes between the calculated wavevectors could be missed, as could a weak one to a uniform strain.", "The Debye temperature is that of a Debye spectrum with the same mean frequency, and can lie far from the usual one, which rests on the sound waves.", "The dispersion's lines are in the reciprocal axes of the conventional cell, and run from Γ up to the wave that doubles the primitive cell. A point with * is interpolated, which is least sure for the lowest branches, and can make a real mode imaginary.", "The values leave out spin–orbit coupling."], "values": {"has_imaginary_modes": false, "highest_frequency_cm-1": 512, "optical_frequencies_at_gamma_cm-1": [104, 104, 104, 139, 139, 139, 200, 200, 200, 411, 411, 411], "frequencies_at_zone_boundary_cm-1": {"M": [44, 95, 95, 99, 120, 120, 130, 130, 137, 164, 182, 239, 413, 490, 490], "R": [68, 68, 68, 100, 100, 100, 161, 161, 161, 189, 189, 265, 483, 483, 483], "X": [89, 89, 92, 92, 102, 106, 128, 132, 132, 189, 189, 210, 398, 398, 512]}, "dispersion_cm-1": {"(ζ, 0, 0)": {"ζ = 0": [0, 0, 0, 104, 104, 104, 139, 139, 139, 200, 200, 200, 411, 411, 411], "ζ = 1/8*": [27, 27, 47, 104, 104, 108, 134, 137, 137, 198, 198, 201, 409, 409, 423], "ζ = 1/4*": [53, 53, 82, 104, 104, 116, 122, 134, 134, 194, 194, 204, 405, 405, 456], "ζ = 3/8*": [75, 75, 100, 100, 100, 109, 125, 132, 132, 190, 190, 208, 400, 400, 495], "ζ = 1/2": [89, 89, 92, 92, 102, 106, 128, 132, 132, 189, 189, 210, 398, 398, 512]}, "(ζ, ζ, 0)": {"ζ = 0": [0, 0, 0, 104, 104, 104, 139, 139, 139, 200, 200, 200, 411, 411, 411], "ζ = 1/8*": [38, 42, 62, 105, 106, 109, 131, 136, 136, 196, 196, 203, 409, 417, 425], "ζ = 1/4": [68, 72, 98, 101, 107, 110, 120, 129, 141, 188, 189, 215, 410, 441, 455], "ζ = 3/8*": [61, 93, 93, 97, 113, 122, 123, 127, 143, 174, 184, 231, 412, 474, 481], "ζ = 1/2": [44, 95, 95, 99, 120, 120, 130, 130, 137, 164, 182, 239, 413, 490, 490]}, "(ζ, ζ, ζ)": {"ζ = 0": [0, 0, 0, 104, 104, 104, 139, 139, 139, 200, 200, 200, 411, 411, 411], "ζ = 1/8*": [48, 48, 74, 105, 105, 112, 128, 135, 135, 194, 194, 206, 417, 417, 427], "ζ = 1/4*": [76, 76, 98, 98, 103, 103, 139, 141, 141, 186, 186, 226, 444, 444, 456], "ζ = 3/8*": [72, 72, 79, 99, 99, 102, 155, 155, 157, 186, 186, 253, 474, 474, 476], "ζ = 1/2": [68, 68, 68, 100, 100, 100, 161, 161, 161, 189, 189, 265, 483, 483, 483]}}, "density_of_states": {"bin_width_cm-1": 40, "percent_of_modes": [0, 9, 32, 18, 13, 5, 1, 0, 0, 0, 9, 6, 5]}, "mean_frequency_cm-1": 194, "mean_frequency_by_element_cm-1": {"Y": 143, "Sn": 98, "C": 442}, "debye_temperature_of_the_mean_frequency_K": 372, "widest_gap_cm-1": 133, "branch_groups": [{"branches": 12, "range_cm-1": [0, 265], "kinetic_energy_percent": {"Y": 74, "Sn": 25}}, {"branches": 3, "range_cm-1": [398, 512], "kinetic_energy_percent": {"C": 97}}], "zero_point_energy_meV_per_atom": 36.0, "vibrational_free_energy_meV_per_atom": {"50 K": 36, "100 K": 32, "200 K": 12, "298 K": -17, "600 K": -149, "1000 K": -382}, "vibrational_entropy_J_per_K_mol_atoms": {"50 K": 3.6, "100 K": 11.7, "200 K": 24.3, "298 K": 33.0, "600 K": 49.5, "1000 K": 62.0}, "isochoric_heat_capacity_J_per_K_mol_atoms": {"50 K": 7.9, "100 K": 15.2, "200 K": 20.7, "298 K": 22.7, "600 K": 24.3, "1000 K": 24.7}, "isochoric_specific_heat_at_298_K_J_per_g_K": 0.285, "mean_on_site_force_constant_N_per_m": {"Y": 123, "Sn": 70, "C": 140}, "rms_displacement_along_one_axis_at_298_K_Å": {"Y": 0.082, "Sn": 0.085, "C": 0.073}, "rms_displacement_along_one_axis_at_0_K_Å": {"Y": 0.039, "Sn": 0.039, "C": 0.058}}, "structure": {"cell": {"a": 4.887}, "sites": [["Y", "3c", 0, 0.5, 0.5], ["Sn", "1a", 0, 0, 0], ["C", "1b", 0.5, 0.5, 0.5]], "relaxed_in": "r²SCAN", "starting_structure": "a calculated one from the Materials Project"}, "ground_state": {"method": "r²SCAN", "program": "dft", "energy_above_hull_meV_per_atom": 0, "magnetic_order": "none"}, "notes_on_the_results": {"notes": ["The zone's boundary is listed only where a wave doubles the cell. The softest mode there has 100% of its kinetic energy on Y. Y moves furthest."]}, "run_times": {"this_property": ["r²SCAN single point (5 atoms, 864 k-points): 8 s on 4 vCPUs (AMD EPYC).", "r²SCAN single point, 15 runs: from 16 s (5 atoms, 864 k-points) to 72 s (20 atoms, 216 k-points) on 16 vCPUs, summing to 9.7 min.", "phonopy, phonon spectrum and thermal properties from given force constants (5 atoms): 2 s on 4 vCPUs (Intel Xeon).", "phonopy, phonon density of states from given force constants (5 atoms): 2 s on 4 vCPUs (Intel Xeon).", "phonopy, phonon dispersion from given force constants (5 atoms): 2 s on 4 vCPUs (Intel Xeon).", "Together these used 2.6 vCPU-hours."]}}